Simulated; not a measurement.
{"formula": "Ag5Au4Ga", "space_group": "P-1", "property": "Bader charges", "method": {"name": "r²SCAN, with Bader's analysis of the density", "program": "our DFT code", "known_error": "In our tests on over 100 crystals, our DFT code's and VASP's mean charges of an element differed by 0.01 e in the median, and by about 0.3 e at most, in perchlorates, where our DFT code's match a calculation with all the electrons."}, "notes": ["Sites are numbered by element in the order of the structure's list, and are given only where an element's atoms differ by 0.05 e or more.", "A Bader charge is not an oxidation state: in a salt it's usually smaller, and in an alloy it also counts how the atoms share the space.", "Our own script averages the atoms' charges, and gives any maximum of the density on a bond between two like atoms of a non-metal or metalloid to those atoms.", "Electrons between the atoms, as in an electride, count as an atom's unless the density has a maximum there.", "The values leave out spin–orbit coupling."], "values": {"mean_charges_e": {"Ag": 0.15, "Au": -0.32, "Ga": 0.55}, "charges_of_unlike_sites_e": {"Ag1": 0.09, "Ag2": 0.17, "Ag3": 0.16}, "mean_basin_volumes_Å3": {"Ag": 16.1, "Au": 19.5, "Ga": 13.9}}, "structure": {"cell": {"a": 4.983, "b": 5.802, "c": 6.465, "alpha": 76.48, "beta": 75.45, "gamma": 75.61}, "sites": [["Ag", "1a", 0, 0, 0], ["Ag", "2i", 0.2071, 0.2955, 0.6028], ["Ag", "2i", 0.3961, 0.0963, 0.2029], ["Au", "2i", 0.1951, 0.7908, 0.6091], ["Au", "2i", 0.3874, 0.6006, 0.1961], ["Ga", "1c", 0, 0.5, 0]], "relaxed_in": "r²SCAN", "starting_structure": "a calculated one from the Alexandria database"}, "ground_state": {"method": "r²SCAN", "program": "our DFT code", "energy_above_hull_meV_per_atom": 32, "magnetic_order": "none"}, "run_times": {"this_property": ["Our DFT code, r²SCAN single point with Bader charges (10 atoms, 560 k-points): 36 s on 16 vCPUs (AMD EPYC)."]}}